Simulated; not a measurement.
{"subject": "Diffusion of one C adatom on monolayer 1T-ZrS₂", "series": ["Adatoms on monolayer 1T-ZrS₂, in which the adatom changes", "C adatoms on free-standing monolayers, in which the monolayer changes"], "substrate": "The cell has Zr₁₆S₃₂ and one adatom, in 14.71 × 14.71 Å at 60°, and is 18.4 Å high. The sheet is free-standing, with no atom held, and its unstrained r²SCAN+rVV10 lattice constant is 3.678 Å. The clean slab was relaxed in each semilocal method, also from one random shake, which found nothing lower by over 0.02 eV.", "method": {"r²SCAN+rVV10": "Plane-wave PAW in our DFT code, with a cutoff of 450 eV (the middle of a smooth one), 2 × 2 k-points centred on Γ, Gaussian smearing of 0.01 eV extrapolated to zero, and a dipole correction. Spin is collinear, with a free moment. Each site and saddle is converged to 0.03 eV/Å on DFT's own forces, and each saddle's DFT curvature along its path is negative or nearly zero, unless a doubt says otherwise. Forces had an SCF tolerance of 1e-6 eV an atom, which is looser than the default. Each energy had the default, and the program's search for lower electronic states.", "rev-vdW-DF2": "Converged in the same way at its own lattice constant (-0.4%), with a cutoff of 420 eV. Its points began at r²SCAN+rVV10's, and it had no search of its own for other sites or paths.", "PBEsol": "Converged in the same way at its own lattice constant (-1.2%), with a cutoff of 420 eV. r²SCAN+rVV10's points didn't give its barriers, so it had a search of its own, from those paths.", "HSE06+D3(BJ)": "Single points on r²SCAN+rVV10's structures, at 420 eV, with the search for lower electronic states. D3 has its published weights, under which its coefficients can jump along a path, so the barriers are HSE06's without it. Only each route's highest saddle was repeated.", "search": "The learned potential PET-MAD-S v1.6.0 and then PET-OMat-S v1.0.0, corrected to this case's 64 r²SCAN+rVV10 points, proposed the structures. From 8 unlike places it found 4 sites and traced 8 paths between sites. Exchange with the surface's atoms isn't covered. Every energy here is DFT's, but which sites a saddle joins, and the stability of each point in other directions, rest on that corrected potential.", "left_out": "The energies have no zero-point or thermal part, and no spin–orbit coupling. The cell is neutral, and the surface has no defects but those named."}, "known_errors": ["Against 87 measured barriers on flat faces, mostly of metals, r²SCAN+rVV10's median error is 26% (0.08 eV), more often too high than too low, which misses our mark of 20%. Between cases that share an adatom or a substrate and differ by over 0.1 eV, it has the right order in 169 of 186 pairs, with a mean error of 47% of the mean difference. The measurements have errors too, and those of different laboratories sometimes differ severalfold. Only 9 of them aren't on metals (Ge(001), Si(001), TiO2(110), graphene), and there the median error is 31% (0.09 eV), or 26% in PBEsol.", "Against 26 measured adsorption energies of metal atoms, nearly all on metals, r²SCAN+rVV10's median error is 26% (0.53 eV; always guessing the measured median gives 15%), and it binds too strongly in 21. That misses our mark of 10%.", "A harder search from other starts, begun on another potential, was made for 10 random cases of this sort. It changed 1 of 8 barriers by over 0.03 eV (+0.03 eV), and 1 more had a value in only one of the searches. Rearranged structures are only met by chance, and it met one over 0.1 eV below the usual search's lowest in none of those cases. In one its lowest site was 0.4 eV (15%) higher.", "In 5 random cases on sheets, a wider cell changed barriers by a mean of 0.01 eV (2% of their mean size) and at most 0.02 eV, and adsorption energies by a mean of 0.03 eV (1% of their mean size) and at most 0.08 eV. In 1 case the larger cell gave no barrier."], "meanings": "An adsorption energy is from the clean slab and the free atom, and is negative where the atom binds. A barrier for hopping is the highest saddle on the lowest route that was found from the adatom's lowest site to a copy of it, less that site's energy. A structure counts as rearranged, and not as a site, if an atom of the slab has left its place, or if the adatom lies over 2 Å below where it would touch the slab from above (by covalent radii).", "doubts": ["Some of these results are doubtful; see the notes after them."], "energies_eV": {"barrier for hopping, in the easiest direction": {"r²SCAN+rVV10": 1.387, "rev-vdW-DF2": 1.321, "PBEsol": 0.713, "HSE06": 1.563}, "adsorption energy": {"r²SCAN+rVV10": -3.869, "rev-vdW-DF2": -4.219, "PBEsol": -4.859, "HSE06+D3(BJ)": -4.056}, "adsorption energy in the rearranged structure": {"r²SCAN+rVV10": -4.044}}, "agreement_between_methods": ["The barrier for hopping spans 0.850 eV among these 4 methods, or 68% of their mean size.", "The adsorption energy spans 0.990 eV among these 4 methods, or 23% of their mean size.", "They agree on the sign of each energy that more than one of them gives."], "second_code": "r²SCAN+rVV10 single points in VASP, on our DFT code's structures in that functional, at 600 eV and with its own PAW datasets, put the barrier for hopping in the easiest direction at 1.381 eV. That is -0.006 eV (-0%) from our DFT code's, and VASP's largest force on a free atom is 0.04 eV/Å.", "routes_in_r²SCAN+rVV10": {"barrier for hopping, in the easiest direction": "Routes of this height span the whole plane. On the corrected potential one of them has 5 moves, of 0.9, 1.2, 1.1, 1.2 and 0.9 Å, and advances by (-1.8, -3.2) Å."}, "sites_and_saddles_in_r²SCAN+rVV10": {"lowest site": {"place": "0.4 Å from the site above a chalcogen of the lower plane", "nearest_neighbours_A": "1 S at 1.81, 1 S at 1.83, 2 Zr at 2.20, 1 Zr at 2.26", "height_over_the_clean_slab's_outermost_atom_A": -1.12, "most_displaced_atom_of_the_slab": "Zr, by 0.43 Å", "adatom's_Bader_charge_e": -0.99, "adatom's_Hirshfeld_moment_muB": 0.0, "highest_filled_and_lowest_empty_level_at_the_sampled_k_points_from_the_vacuum_eV": {"r²SCAN+rVV10": [-6.52, -5.24], "HSE06+D3(BJ)": [-6.82, -5.05]}, "atoms_around_the_adatom_A": "C 0.00 0.00 0.00; S 1.32 -0.77 0.97; S -0.23 0.13 -1.81; Zr 1.53 1.55 -0.29; Zr -0.58 -2.10 -0.29; Zr -1.96 1.13 -0.02; S -2.42 -1.06 1.27; S -0.29 2.62 1.27; S 1.34 -3.00 -1.80; S 3.26 0.34 -1.80; Zr 3.30 -1.91 -0.59"}, "saddle of the hop": {"energy_over_the_lowest_site_eV": 1.387, "place": "0.6 Å from the site above Zr", "nearest_neighbours_A": "1 S at 1.75, 1 Zr at 2.21", "height_over_the_clean_slab's_outermost_atom_A": 0.8, "most_displaced_atom_of_the_slab": "S, by 0.23 Å", "adatom's_Bader_charge_e": -0.39, "adatom's_Hirshfeld_moment_muB": 0.0, "highest_filled_and_lowest_empty_level_at_the_sampled_k_points_from_the_vacuum_eV": {"r²SCAN+rVV10": [-6.11, -5.36], "HSE06+D3(BJ)": [-6.47, -5.18]}, "adatom's_rough_share_of_the_motion_along_the_path": 0.55, "atoms_around_the_adatom_A": "C 0.00 0.00 0.00; S 0.07 -1.63 -0.62; Zr 0.25 0.51 -2.14; S -1.74 1.50 -0.74; S 2.19 1.63 -0.82; S -3.48 -1.62 -0.86; Zr -1.72 -2.68 -2.38; S -1.60 -0.52 -3.70; Zr 2.11 -2.66 -2.28"}, "other site 1": {"energy_over_the_lowest_site_eV": 0.328, "place": "0.6 Å from the site above a chalcogen of the lower plane", "nearest_neighbours_A": "2 S at 1.79, 1 Zr at 2.14, 2 Zr at 2.42", "height_over_the_clean_slab's_outermost_atom_A": -0.44, "most_displaced_atom_of_the_slab": "Zr, by 0.43 Å", "adatom's_Bader_charge_e": -0.92, "adatom's_Hirshfeld_moment_muB": 0.0, "highest_filled_and_lowest_empty_level_at_the_sampled_k_points_from_the_vacuum_eV": {"r²SCAN+rVV10": [-6.23, -5.19]}, "atoms_around_the_adatom_A": "C 0.00 0.00 0.00; S 1.26 -1.10 0.62; S -0.32 1.65 0.62; Zr 1.37 0.79 -1.44; Zr -2.18 0.61 -0.88; Zr -0.56 -2.19 -0.88; S -0.64 -0.37 -2.74; S -2.58 -1.49 0.54; S 3.13 1.81 0.21; Zr -0.46 4.01 -1.14; Zr 3.24 -2.41 -1.14"}, "rearranged structure": {"energy_over_the_lowest_site_eV": -0.175, "place": "beneath the surface", "nearest_neighbours_A": "1 S at 1.63, 1 Zr at 2.34, 1 Zr at 2.35, 1 Zr at 2.39", "height_over_the_clean_slab's_outermost_atom_A": -2.48, "most_displaced_atom_of_the_slab": "S, by 1.19 Å, with its neighbours 1 C at 1.63, 1 Zr at 2.80 Å", "adatom's_Bader_charge_e": -1.34, "adatom's_Hirshfeld_moment_muB": 0.47, "cell's_moment_muB": 2.0, "highest_filled_and_lowest_empty_level_at_the_sampled_k_points_from_the_vacuum_eV": {"r²SCAN+rVV10": [-6.29, -5.83]}, "atoms_around_the_adatom_A": "C 0.00 0.00 0.00; S -0.60 0.33 -1.48; Zr 1.68 1.11 1.19; Zr -0.13 -2.02 1.19; Zr -1.94 1.11 0.86; S 1.73 -1.01 2.62; S -0.22 2.20 2.48; S -2.02 -0.92 2.48; S 3.49 0.07 -0.33; S 1.68 -3.07 -0.33; S 1.69 3.20 -0.35; S -1.93 -3.07 -0.35; S -1.97 3.32 -0.44; S -3.87 0.04 -0.44"}}, "in_the_other_searches": {"PBEsol": {"lowest site": {"place": "0.4 Å from the site above a chalcogen of the lower plane", "nearest_neighbours_A": "1 S at 1.80, 1 S at 1.82, 2 Zr at 2.19, 1 Zr at 2.25", "size_of_the_adatom's_moment_muB": 0.0}, "saddle of the easiest hop": {"place": "0.5 Å from the site above a chalcogen of the lower plane", "nearest_neighbours_A": "1 S at 1.75, 1 Zr at 2.13, 1 Zr at 2.24, 1 S at 2.26, 1 S at 2.39, 1 Zr at 2.44", "size_of_the_adatom's_moment_muB": 0.0}}}, "clean_surface": {"band_edges_on_a_Γ_centred_3x3_mesh_from_the_vacuum_eV": {"r²SCAN+rVV10": [-6.8, -5.26], "HSE06+D3(BJ)": [-7.11, -5.08]}, "the_same_at_the_k_points_of_the_adatom's_runs,_which_can_miss_the_edges": {"r²SCAN+rVV10": [-6.8, -5.27], "HSE06+D3(BJ)": [-7.11, -5.08]}}, "free_atom": {"moment_muB": {"r²SCAN+rVV10": 2.0, "rev-vdW-DF2": 2.0, "PBEsol": 2.0, "HSE06+D3(BJ)": 2.0}}, "notes_on_the_results": {"doubts": ["The search met a structure in which the atom has gone beneath the surface, or displaced or reacted with its atoms, and which is 0.17 eV lower in r²SCAN+rVV10. So any barriers are those of a metastable adatom, and the barrier to that structure, which wasn't calculated, may be lower.", "In r²SCAN+rVV10 a path between sites that is lower than the hop leads down into a rearranged structure, on the corrected potential. It wasn't counted as a hop, so the atom may well sink or react before it hops, and no rates are given.", "The separate search in PBEsol gave a lower barrier for hopping in the easiest direction. Its saddle isn't quite r²SCAN+rVV10's, so the difference may be a missed path's, and not the functional's."]}, "run_times": ["r²SCAN+rVV10 scan of a sheet's lattice constant in our DFT code (3 atoms): 15 s on 8 vCPUs (AMD EPYC).", "r²SCAN+rVV10 relaxation of a clean slab in our DFT code (48 atoms): 91 s on 16 vCPUs (AMD EPYC).", "search for sites and paths on the learned potential PET-MAD-S v1.6.0 (49 atoms): 113 s on 8 vCPUs (Intel Xeon).", "r²SCAN+rVV10 single points that steer the search in our DFT code, 10 runs (49 atoms): 15 to 24 s each on one H100.", "search for sites and paths on the learned potential PET-OMat-S v1.0.0, corrected to the DFT points so far, 14 runs (49 atoms): 118 to 523 s each on 8 vCPUs (AMD EPYC, Intel Xeon).", "r²SCAN+rVV10 points that settle a minimum, and its search for lower states, in our DFT code, 4 runs (49 atoms): 24 to 79 s each on one H100.", "r²SCAN+rVV10 points that settle a saddle, and its search for lower states, in our DFT code, 5 runs (49 atoms): 35 to 69 s each on one H100.", "r²SCAN+rVV10 single point of a clean slab, with the search for lower states, in our DFT code (48 atoms): 91 s on 16 vCPUs (AMD EPYC).", "r²SCAN+rVV10 states of a free atom in our DFT code (1 atoms): 32 s on 8 vCPUs (AMD EPYC).", "r²SCAN+rVV10 single point of a clean slab, for its band edges, in our DFT code (48 atoms): 8 s on one H200.", "r²SCAN+rVV10 single points for the adatom's vibrations in our DFT code, 2 runs (49 atoms): 16 to 31 s each on one H100.", "rev-vdW-DF2 scan of a sheet's lattice constant in our DFT code (3 atoms): 20 s on 8 vCPUs (AMD EPYC).", "rev-vdW-DF2 relaxation of a clean slab in our DFT code, 2 runs (48 atoms): 13 to 60 s each on 16 vCPUs (AMD EPYC).", "rev-vdW-DF2 single point of a clean slab, with the search for lower states, in our DFT code (48 atoms): 45 s on 16 vCPUs (AMD EPYC).", "rev-vdW-DF2 states of a free atom in our DFT code (1 atoms): 68 s on 8 vCPUs (AMD EPYC).", "rev-vdW-DF2 points that settle a minimum, and its search for lower states, in our DFT code (49 atoms): 33 s on one H100.", "rev-vdW-DF2 points that settle a saddle, and its search for lower states, in our DFT code (49 atoms): 42 s on one H100.", "PBEsol scan of a sheet's lattice constant in our DFT code (3 atoms): 11 s on 8 vCPUs (AMD EPYC).", "PBEsol relaxation of a clean slab in our DFT code, 2 runs (48 atoms): 12 to 39 s each on 16 vCPUs (AMD EPYC).", "PBEsol single point of a clean slab, with the search for lower states, in our DFT code (48 atoms): 30 s on 16 vCPUs (AMD EPYC).", "PBEsol states of a free atom in our DFT code (1 atoms): 39 s on 8 vCPUs (AMD EPYC).", "PBEsol points that settle a minimum, and its search for lower states, in our DFT code, 4 runs (49 atoms): 23 to 75 s each on one H100.", "PBEsol points that settle a saddle, and its search for lower states, in our DFT code, 7 runs (49 atoms): 30 to 49 s each on one H100.", "PBEsol single points that steer the search in our DFT code, 7 runs (49 atoms): 11 to 20 s each on one H100.", "HSE06+D3(BJ) single point of a clean slab, with the search for lower states, in our DFT code (48 atoms): 27 s on one H200.", "HSE06+D3(BJ) states of a free atom in our DFT code (1 atoms): 35 s on 8 vCPUs (AMD EPYC 9755).", "HSE06+D3(BJ) single point of a clean slab, for its band edges, in our DFT code (48 atoms): 14 s on one H200.", "HSE06+D3(BJ) single points, with the search for lower states, in our DFT code (49 atoms): 41 s on one H100."]}